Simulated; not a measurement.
{"formula": "BaCd(SO4)2", "space_group": "C2/m", "property": "spin–orbit splittings at the band edges", "method": {"name": "r²SCAN with spin–orbit coupling", "program": "dft", "known_error": "In our tests on 11 semiconductors with no atom heavier than tellurium, r²SCAN's split-off energies were typically 5% under the measured ones (in Carrier and Wei, arXiv:cond-mat/0403409), while its gaps are usually too narrow, and its spin splittings have had only one test against measurement (Sakano et al., arXiv:1205.3005)."}, "notes": ["The bands, and so the gap, were made self-consistent with spin–orbit coupling, with no atom moved.", "The crystal has an inversion, which with time reversal keeps every level twofold, so no band's spins are split.", "Coordinates of k are in the reciprocal axes of the conventional cell.", "The remaining notes are on the crystal's structure and ground state.", "The gap in r²SCAN is typically 20 to 30% too narrow, by our tests."], "values": {"r²SCAN_gap_without_the_coupling_eV": 5.13, "r²SCAN_gap_with_the_coupling_eV": 5.13, "valence_top_at": "zone-boundary point k = (1, 0, −0.5)", "conduction_bottom_at": "Γ", "valence_spin_splitting_meV": 0, "valence_spin_splitting_coefficient_α_eV_Å": 0, "conduction_spin_splitting_meV": 0, "conduction_spin_splitting_coefficient_α_eV_Å": 0}, "structure": {"cell": {"a": 8.336, "b": 5.366, "c": 8.118, "beta": 94.35}, "sites": [["Ba", "2a", 0, 0, 0], ["Cd", "2c", 0, 0, 0.5], ["S", "4i", 0.3812, 0, 0.7235], ["O", "4i", 0.2619, 0, 0.5827], ["O", "4i", 0.3116, 0, 0.8867], ["O", "8j", 0.0155, 0.2739, 0.2836]], "relaxed_in": "r²SCAN", "starting_structure": "a calculated one from the Alexandria database"}, "ground_state": {"method": "r²SCAN", "program": "dft", "energy_above_hull_meV_per_atom": 28, "magnetic_order": "none"}, "notes_on_the_results": {"notes": ["Without the coupling, neither edge is a threefold level that lies clear of the other bands, so no split-off energy is given."]}, "run_times": {"this_property": ["r²SCAN+SOC single point with band energies (12 atoms, 48 k-points, with a search for the band edges over many further k-points): 29 s on 16 vCPUs (Intel Xeon)."]}}